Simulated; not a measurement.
{"formula": "Y4Rh2CuGa", "space_group": "P4/mmm", "property": "Bader charges", "method": {"name": "r²SCAN, with Bader's analysis of the density", "program": "our DFT code", "known_error": "In our tests on over 100 crystals, our DFT code's and VASP's mean charges of an element differed by 0.01 e in the median, and by about 0.3 e at most, in perchlorates, where our DFT code's match a calculation with all the electrons."}, "notes": ["Sites are numbered by element in the order of the structure's list, and are given only where an element's atoms differ by 0.05 e or more.", "A Bader charge is not an oxidation state: in a salt it's usually smaller, and in an alloy it also counts how the atoms share the space.", "Our own script averages the atoms' charges, and gives any maximum of the density on a bond between two like atoms of a non-metal or metalloid to those atoms.", "Electrons between the atoms, as in an electride, count as an atom's unless the density has a maximum there."], "structure": {"cell": {"a": 4.895, "c": 6.97}, "sites": [["Y", "4i", 0, 0.5, 0.2548], ["Rh", "1a", 0, 0, 0], ["Rh", "1d", 0.5, 0.5, 0.5], ["Cu", "1b", 0, 0, 0.5], ["Ga", "1c", 0.5, 0.5, 0]], "relaxed_in": "r²SCAN", "starting_structure": "a calculated one from the Open Quantum Materials Database"}, "values": {"mean_charges_e": {"Y": 1.57, "Rh": -1.96, "Cu": -1.18, "Ga": -1.2}, "charges_of_unlike_sites_e": {"Rh1": -1.92, "Rh2": -2.01}, "mean_basin_volumes_Å3": {"Y": 15.6, "Rh": 28.9, "Cu": 22.1, "Ga": 24.7}}, "ground_state": {"method": "r²SCAN", "program": "our DFT code", "energy_above_hull_meV_per_atom": 68, "magnetic_order": "none"}, "run_times": {"this_property": ["Our DFT code, r²SCAN single point with Bader charges (8 atoms, 490 k-points): 21 s on 4 vCPUs (AMD EPYC)."]}}